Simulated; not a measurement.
{"case": "S in place of Ge at the interface of GaAs on Ge(110)", "method": "The results below are calculated by density functional theory, and not measured. Each follows the name of its functional. The learned potential PET-MAD relaxed 165 starting structures. From its lowest, undistorted sites and displacements of the best, r²SCAN in our DFT code (PAW, 500 eV, Gaussian smearing of 0.1 eV) relaxed 27 to 0.02 eV/Å on a shifted 3×2 k-mesh, and gave the listed sites' values on 8×6. The cell keeps the clean superlattice's size. HSE06, also in our DFT code, ran on the whole cell at r²SCAN's structures. Its value is its difference from r²SCAN on 3×2, added to r²SCAN's. Taking that on 2×2 instead moves the energies and shifts that are given by up to 0.01 eV. Band edges are the bulk crystal's in the same functional, placed in the cell by the potential at its atoms. A site has spin only where a moment is given. Nothing has spin–orbit coupling.", "check_against_measurements": "Eight partition energies, of B, P and As between Si or Ge and SiGe and of Be and Zn at junctions on GaAs and InP, were compared with values worked out from measured concentrations, after scaling to the measured alloy where that differed. r²SCAN had the preferred side right in all eight and missed them by 0.05 eV (root mean square), and HSE06 by 0.07 eV, against 0.12 eV for guessing no preference. Arsenic was tested only against Ge, and the values on Si are means over two ordered alloys, of which that with 25% Ge gave P no preference. No measurement tested the segregation energies to the interface itself, the shifts, the offsets, any interstitial, any other dopant or host, or any other sort of junction.", "numerical_checks": "In 13 cases at such junctions, r²SCAN single points in VASP came within 0.02 eV of our DFT code's for one segregation energy each and any shift, and a finer k-mesh moved those by up to 0.02 eV. A longer search found no lower site for that energy. In eight more, with Li, Na, Cu, Br, Tl, Pb, Sc and Cd, r²SCAN in VASP came within 0.03 eV.", "limits": "This is one ordered interface at 0 K, with one dopant atom in each cell. It has no steps, dislocations, vacancies, clusters or second phases, which can dominate a real sample, and nothing tests whether so much of the dopant would dissolve.", "interface": "Calculated figures here are r²SCAN's, unless another method is named. The cell is a coherent (110) superlattice of 28 Å of Ge and 28 Å of GaAs, in the diamond and zinc-blende structures, at r²SCAN's lattice constant of Ge (a = 5.676 Å). The GaAs is stretched by 0.2% in the plane. Each interface has as many Ge–Ga as Ge–As bonds, and so is neutral. The atoms and the period were relaxed in r²SCAN from the ideal lattice's sites. No intermixed or stepped interface was tried, and there are no dislocations.", "definitions": "The segregation energy is that of the cell with S on the lowest site found at the interface, less that with it on the lowest found in one side's interior, both in place of Ge. It is negative where the dopant prefers the interface, which reaches from about 4.0 Å under the boundary to 4.0 Å over it. The boundary is the height at which Ge, below, meets GaAs. The energies in sites count from that lowest site at the interface. Every cell is neutral and has one dopant, so in an interior too the dopants form a sheet. Its carriers can pass to the other side, 1 to 2 nm away, so that reference isn't a bulk crystal's at a set Fermi level. The shift is the rise that the dopant gives to the bands of GaAs against those of Ge, from the electrostatic potential at each side's deep atoms, followed along its slope to the boundary. Only one of the cell's two interfaces is doped. An offset is the edge of GaAs less that of Ge. S was also tried as an interstitial, with DFT only where the potential put that near the lowest. Sites that replace different atoms are compared at the chemical potentials that the crystals Ge and GaAs set. It wasn't tried in place of As or Ga, where it may lie lower.", "warnings": ["There is no value at a lower density, so how far the results are from a lone dopant's is untested.", "Some of these results are doubtful; see the notes after them."], "dopant_density_in_1e14_per_cm2": 1.46, "segregation_energy_eV": {"from the interior of Ge": {"r2SCAN": -0.49, "HSE06": -0.5}}, "band_offset_shift_eV": {"r2SCAN": 0.4, "HSE06": 0.42}, "lowest_site_at_the_interface": {"relaxed_in": "r2SCAN", "place": "the first atomic layer of Ge", "sort": "in place of Ge", "height_over_the_boundary_A": -1.8, "neighbours": "3 Ge at 2.36 to 2.39 Å", "replaces_atom": 82, "moved_off_that_site_A": 1.0}, "band_offsets_eV": {"r2SCAN": {"clean": {"valence": -0.52, "conduction": 0.06}, "doped": {"valence": -0.12, "conduction": 0.46}}, "HSE06": {"clean": {"valence": -0.56, "conduction": 0.02}, "doped": {"valence": -0.14, "conduction": 0.44}}}, "sites": [{"relaxed_in": "r2SCAN", "place": "the interior of Ge", "sort": "as an interstitial", "height_over_the_boundary_A": -15.9, "neighbours": "2 Ge at 2.19 to 2.20 Å", "largest_move_of_another_atom_A": 0.6, "counts_as_the_interface": false, "energy_eV": {"r2SCAN": 0.37}}, {"relaxed_in": "r2SCAN", "place": "the interior of Ge", "sort": "in place of Ge", "height_over_the_boundary_A": -15.9, "neighbours": "3 Ge at 2.36 to 2.40 Å", "replaces_atom": 37, "moved_off_that_site_A": 1.0, "counts_as_the_interface": false, "energy_eV": {"r2SCAN": 0.49}}, {"relaxed_in": "r2SCAN", "place": "the interior of Ge", "sort": "in place of Ge", "height_over_the_boundary_A": -15.0, "neighbours": "4 Ge at 2.52 to 2.56 Å", "replaces_atom": 37, "counts_as_the_interface": false, "energy_eV": {"r2SCAN": 0.57}}, {"relaxed_in": "r2SCAN", "place": "the interior of Ge", "sort": "in place of Ge", "height_over_the_boundary_A": -14.2, "neighbours": "3 Ge at 2.37 to 2.41 Å", "replaces_atom": 37, "moved_off_that_site_A": 1.0, "counts_as_the_interface": false, "energy_eV": {"r2SCAN": 0.49, "HSE06": 0.5}}, {"relaxed_in": "r2SCAN", "place": "the fourth atomic layer of Ge", "sort": "in place of Ge", "height_over_the_boundary_A": -7.0, "neighbours": "4 Ge at 2.52 to 2.58 Å", "replaces_atom": 61, "counts_as_the_interface": false, "energy_eV": {"r2SCAN": 0.56}}, {"relaxed_in": "r2SCAN", "place": "the second atomic layer of Ge", "sort": "in place of Ge", "height_over_the_boundary_A": -3.8, "neighbours": "3 Ge at 2.36 to 2.41 Å", "replaces_atom": 76, "moved_off_that_site_A": 1.0, "counts_as_the_interface": true, "energy_eV": {"r2SCAN": 0.4}, "band_offset_shift_eV": {"r2SCAN": 0.47}}, {"relaxed_in": "r2SCAN", "place": "the second atomic layer of Ge", "sort": "in place of Ge", "height_over_the_boundary_A": -3.0, "neighbours": "3 Ge at 2.36 to 2.40 Å", "replaces_atom": 73, "moved_off_that_site_A": 1.0, "counts_as_the_interface": true, "energy_eV": {"r2SCAN": 0.48}, "band_offset_shift_eV": {"r2SCAN": 0.01}}, {"relaxed_in": "r2SCAN", "place": "the first atomic layer of Ge", "sort": "in place of Ge", "height_over_the_boundary_A": -1.8, "neighbours": "3 Ge at 2.36 to 2.39 Å", "replaces_atom": 82, "moved_off_that_site_A": 1.0, "counts_as_the_interface": true, "energy_eV": {"r2SCAN": 0.0, "HSE06": 0.0}, "band_offset_shift_eV": {"r2SCAN": 0.4, "HSE06": 0.42}}, {"relaxed_in": "r2SCAN", "place": "the first atomic layer of Ge", "sort": "in place of Ge", "height_over_the_boundary_A": -1.0, "neighbours": "2 Ge at 2.37 Å and 1 Ga at 2.41 Å", "replaces_atom": 79, "moved_off_that_site_A": 0.9, "counts_as_the_interface": true, "energy_eV": {"r2SCAN": 0.14, "HSE06": 0.13}, "band_offset_shift_eV": {"r2SCAN": -0.02, "HSE06": -0.01}}], "change_in_an_electrons_potential_energy": {"about": "In r²SCAN, with the dopant on that lowest site: the median over the other atoms in slices of 4 Å, against the deep atoms of Ge.", "height_over_the_boundary_A": [-26, -22, -18, -14, -10, -6, -2, 2, 6, 10, 14, 18, 22, 26], "eV": [0.07, 0.05, 0.02, 0.0, -0.02, -0.04, -0.05, 0.27, 0.26, 0.23, 0.2, 0.16, 0.13, 0.1]}, "structures": {"about": "Cartesian positions in Å, both relaxed in r²SCAN. The doped one has the lowest site at the interface, and began from PET-MAD's relaxed structure. Atoms count from 1.", "cell": [[6.9517, 0.0, 0.0], [0.0, 9.8311, 0.0], [0.0, 0.0, 56.123]], "boundary_z": 27.78, "clean": ["Ge 0.019 -0.013 0.738", "Ge 2.336 3.264 0.738", "Ge 4.653 6.541 0.738", "Ge 4.656 8.997 0.683", "Ge 0.021 2.443 0.683", "Ge 2.338 5.720 0.683", "Ge 1.227 8.964 2.706", "Ge 3.544 2.410 2.706", "Ge 5.861 5.687 2.706", "Ge 3.544 -0.049 2.719", "Ge 5.862 3.228 2.719", "Ge 1.227 6.505 2.719", "Ge 4.695 8.970 4.725", "Ge 0.060 2.416 4.725", "Ge 2.377 5.693 4.725", "Ge 0.061 -0.043 4.710", "Ge 2.378 3.234 4.710", "Ge 4.695 6.511 4.710", "Ge 3.538 -0.044 6.728", "Ge 5.855 3.233 6.728", "Ge 1.221 6.511 6.728", "Ge 1.220 8.970 6.718", "Ge 3.537 2.415 6.718", "Ge 5.854 5.692 6.718", "Ge 0.062 -0.043 8.726", "Ge 2.379 3.234 8.726", "Ge 4.696 6.511 8.726", "Ge 4.695 8.970 8.732", "Ge 0.061 2.416 8.732", "Ge 2.378 5.693 8.733", "Ge 1.219 8.970 10.732", "Ge 3.537 2.416 10.732", "Ge 5.854 5.693 10.732", "Ge 3.538 -0.043 10.737", "Ge 5.855 3.234 10.737", "Ge 1.220 6.511 10.737", "Ge 4.695 8.970 12.743", "Ge 0.060 2.416 12.743", "Ge 2.378 5.693 12.743", "Ge 0.061 -0.044 12.738", "Ge 2.379 3.234 12.738", "Ge 4.696 6.511 12.738", "Ge 3.537 -0.043 14.748", "Ge 5.854 3.234 14.748", "Ge 1.220 6.511 14.748", "Ge 1.219 8.970 14.744", "Ge 3.536 2.416 14.744", "Ge 5.853 5.693 14.744", "Ge 0.061 -0.043 16.750", "Ge 2.378 3.234 16.750", "Ge 4.696 6.511 16.750", "Ge 4.695 8.970 16.755", "Ge 0.060 2.416 16.755", "Ge 2.377 5.693 16.755", "Ge 1.218 8.970 18.755", "Ge 3.536 2.416 18.755", "Ge 5.853 5.693 18.755", "Ge 3.537 -0.043 18.761", "Ge 5.854 3.234 18.761", "Ge 1.219 6.511 18.761", "Ge 4.695 8.970 20.769", "Ge 0.060 2.416 20.769", "Ge 2.377 5.693 20.769", "Ge 0.061 -0.043 20.759", "Ge 2.378 3.234 20.759", "Ge 4.696 6.511 20.759", "Ge 3.536 -0.043 22.777", "Ge 5.853 3.234 22.777", "Ge 1.218 6.511 22.777", "Ge 1.218 8.970 22.762", "Ge 3.535 2.416 22.762", "Ge 5.852 5.694 22.762", "Ge 0.068 -0.048 24.769", "Ge 2.385 3.229 24.769", "Ge 4.702 6.506 24.769", "Ge 4.702 8.964 24.782", "Ge 0.067 2.410 24.782", "Ge 2.384 5.687 24.782", "Ge 1.179 8.997 26.805", "Ge 3.496 2.443 26.805", "Ge 5.813 5.721 26.805", "Ge 3.494 -0.013 26.750", "Ge 5.811 3.264 26.750", "Ge 1.176 6.541 26.750", "As 4.599 9.035 28.805", "As -0.036 2.481 28.805", "As 2.282 5.759 28.805", "Ga -0.019 0.012 28.759", "Ga 2.298 3.289 28.759", "Ga 4.615 6.566 28.759", "Ga 3.405 0.049 30.794", "Ga 5.722 3.326 30.794", "Ga 1.087 6.603 30.794", "As 1.091 9.059 30.805", "As 3.408 2.505 30.805", "As 5.725 5.782 30.805", "Ga -0.062 0.042 32.807", "Ga 2.255 3.319 32.807", "Ga 4.572 6.596 32.807", "As 4.573 9.054 32.792", "As -0.061 2.500 32.792", "As 2.256 5.777 32.792", "As 1.098 9.054 34.805", "As 3.415 2.500 34.805", "As 5.732 5.777 34.805", "Ga 3.414 0.042 34.797", "Ga 5.731 3.319 34.797", "Ga 1.097 6.596 34.797", "As 4.574 9.053 36.799", "As -0.061 2.499 36.799", "As 2.257 5.776 36.800", "Ga -0.061 0.042 36.806", "Ga 2.256 3.319 36.806", "Ga 4.573 6.596 36.806", "Ga 3.414 0.042 38.802", "Ga 5.732 3.319 38.802", "Ga 1.097 6.596 38.802", "As 1.098 9.053 38.806", "As 3.416 2.499 38.806", "As 5.733 5.776 38.806", "Ga -0.061 0.042 40.807", "Ga 2.256 3.319 40.807", "Ga 4.573 6.596 40.807", "As 4.574 9.053 40.804", "As -0.060 2.499 40.804", "As 2.257 5.776 40.804", "As 1.098 9.053 42.808", "As 3.416 2.499 42.808", "As 5.733 5.776 42.808", "Ga 3.415 0.042 42.805", "Ga 5.732 3.319 42.805", "Ga 1.097 6.596 42.805", "As 4.574 9.053 44.806", "As -0.060 2.499 44.806", "As 2.257 5.776 44.806", "Ga -0.061 0.042 44.810", "Ga 2.256 3.319 44.810", "Ga 4.573 6.596 44.810", "Ga 3.414 0.042 46.806", "Ga 5.732 3.319 46.806", "Ga 1.097 6.596 46.806", "As 1.098 9.054 46.812", "As 3.415 2.500 46.812", "As 5.733 5.777 46.812", "Ga -0.062 0.042 48.815", "Ga 2.255 3.319 48.815", "Ga 4.573 6.596 48.815", "As 4.574 9.054 48.806", "As -0.061 2.500 48.806", "As 2.257 5.777 48.806", "As 1.098 9.054 50.819", "As 3.415 2.500 50.820", "As 5.732 5.777 50.820", "Ga 3.414 0.043 50.805", "Ga 5.731 3.320 50.805", "Ga 1.097 6.597 50.805", "As 4.567 9.059 52.807", "As -0.068 2.505 52.807", "As 2.250 5.782 52.807", "Ga -0.071 0.049 52.818", "Ga 2.246 3.326 52.818", "Ga 4.564 6.603 52.818", "Ga 3.457 0.012 54.852", "Ga 5.774 3.289 54.852", "Ga 1.140 6.566 54.852", "As 1.124 9.036 54.806", "As 3.441 2.481 54.806", "As 5.758 5.758 54.806"], "doped": ["Ge 0.009 -0.009 0.735", "Ge 2.327 3.269 0.735", "Ge 4.644 6.546 0.735", "Ge 4.648 9.001 0.682", "Ge 0.013 2.447 0.683", "Ge 2.330 5.724 0.683", "Ge 1.211 8.973 2.704", "Ge 3.528 2.419 2.704", "Ge 5.846 5.696 2.704", "Ge 3.528 -0.039 2.712", "Ge 5.845 3.238 2.713", "Ge 1.211 6.515 2.713", "Ge 4.672 8.983 4.718", "Ge 0.037 2.429 4.720", "Ge 2.355 5.707 4.720", "Ge 0.037 -0.029 4.702", "Ge 2.355 3.248 4.702", "Ge 4.672 6.525 4.703", "Ge 3.507 -0.025 6.715", "Ge 5.825 3.252 6.718", "Ge 1.190 6.529 6.718", "Ge 1.190 8.988 6.710", "Ge 3.507 2.433 6.711", "Ge 5.824 5.710 6.712", "Ge 0.024 -0.021 8.712", "Ge 2.342 3.257 8.713", "Ge 4.659 6.533 8.714", "Ge 4.659 8.992 8.718", "Ge 0.024 2.438 8.723", "Ge 2.341 5.715 8.723", "Ge 1.176 8.997 10.719", "Ge 3.494 2.443 10.720", "Ge 5.811 5.719 10.722", "Ge 3.493 -0.016 10.714", "Ge 5.812 3.261 10.723", "Ge 1.177 6.538 10.723", "Ge 4.645 9.000 12.717", "Ge 0.012 2.447 12.729", "Ge 2.329 5.724 12.729", "Ge 0.010 -0.012 12.719", "Ge 2.329 3.266 12.721", "Ge 4.647 6.542 12.724", "Ge 3.479 -0.007 14.711", "Ge 5.800 3.269 14.732", "Ge 1.165 6.547 14.730", "Ge 1.162 9.005 14.726", "Ge 3.482 2.452 14.727", "Ge 5.799 5.727 14.732", "Ge -0.005 -0.004 16.727", "Ge 2.319 3.276 16.729", "Ge 4.637 6.549 16.736", "Ge 4.631 9.007 16.709", "Ge 0.002 2.454 16.739", "Ge 2.318 5.735 16.738", "Ge 1.144 9.016 18.736", "Ge 3.473 2.461 18.733", "Ge 5.792 5.732 18.745", "Ge 3.459 0.002 18.695", "Ge 5.793 3.275 18.744", "Ge 1.156 6.556 18.743", "Ge 4.609 9.007 20.683", "Ge -0.006 2.473 20.760", "Ge 2.313 5.742 20.751", "Ge -0.033 0.012 20.735", "Ge 2.317 3.282 20.739", "Ge 4.634 6.552 20.750", "Ge 3.418 0.001 22.652", "Ge 5.790 3.290 22.778", "Ge 1.156 6.570 22.758", "Ge 1.091 9.021 22.752", "Ge 3.475 2.461 22.738", "Ge 5.786 5.764 22.781", "Ge -0.052 -0.005 24.798", "Ge 2.333 3.307 24.733", "Ge 4.651 6.529 24.841", "Ge 4.584 8.999 24.625", "Ge 0.027 2.453 24.772", "Ge 2.330 5.748 24.756", "Ge 1.070 9.022 26.840", "Ge 3.446 2.507 26.762", "Ge 5.791 5.747 26.896", "S 3.008 0.294 25.974", "Ge 5.823 3.250 26.782", "Ge 1.200 6.535 26.780", "As 4.615 9.084 28.699", "As -0.024 2.442 28.842", "As 2.364 5.720 28.806", "Ga -0.029 -0.041 28.945", "Ga 2.306 3.222 28.841", "Ga 4.680 6.675 28.881", "Ga 3.612 -0.058 30.793", "Ga 5.760 3.303 30.840", "Ga 1.153 6.561 30.818", "As 1.258 9.015 30.865", "As 3.471 2.424 30.843", "As 5.792 5.742 30.855", "Ga 0.045 -0.016 32.846", "Ga 2.318 3.275 32.830", "Ga 4.650 6.564 32.855", "As 4.679 9.015 32.862", "As 0.005 2.447 32.815", "As 2.334 5.732 32.814", "As 1.190 9.011 34.852", "As 3.481 2.460 34.833", "As 5.807 5.730 34.844", "Ga 3.503 0.004 34.843", "Ga 5.799 3.274 34.821", "Ga 1.170 6.555 34.819", "As 4.650 9.015 36.846", "As 0.005 2.460 36.827", "As 2.325 5.739 36.826", "Ga 0.013 0.003 36.838", "Ga 2.320 3.283 36.829", "Ga 4.641 6.558 36.836", "Ga 3.479 0.008 38.835", "Ga 5.791 3.284 38.823", "Ga 1.158 6.562 38.823", "As 1.164 9.019 38.840", "As 3.475 2.465 38.832", "As 5.795 5.741 38.837", "Ga -0.006 0.012 40.832", "Ga 2.309 3.289 40.826", "Ga 4.627 6.566 40.830", "As 4.631 9.022 40.837", "As -0.006 2.468 40.828", "As 2.311 5.746 40.828", "As 1.146 9.026 42.834", "As 3.462 2.473 42.831", "As 5.780 5.749 42.833", "Ga 3.461 0.016 42.827", "Ga 5.777 3.292 42.822", "Ga 1.143 6.570 42.822", "As 4.614 9.030 44.829", "As -0.021 2.476 44.826", "As 2.296 5.754 44.826", "Ga -0.023 0.020 44.827", "Ga 2.294 3.297 44.825", "Ga 4.611 6.574 44.826", "Ga 3.445 0.024 46.820", "Ga 5.762 3.301 46.818", "Ga 1.127 6.578 46.818", "As 1.130 9.035 46.831", "As 3.446 2.481 46.829", "As 5.764 5.758 46.830", "Ga -0.039 0.029 48.825", "Ga 2.278 3.306 48.824", "Ga 4.595 6.583 48.825", "As 4.597 9.039 48.822", "As -0.037 2.485 48.820", "As 2.280 5.762 48.821", "As 1.113 9.044 50.832", "As 3.430 2.490 50.831", "As 5.748 5.767 50.831", "Ga 3.428 0.033 50.812", "Ga 5.745 3.310 50.811", "Ga 1.111 6.587 50.811", "As 4.575 9.053 52.815", "As -0.060 2.499 52.815", "As 2.257 5.776 52.815", "Ga -0.064 0.044 52.821", "Ga 2.253 3.321 52.821", "Ga 4.570 6.598 52.821", "Ga 3.455 0.012 54.851", "Ga 5.772 3.289 54.851", "Ga 1.138 6.566 54.851", "As 1.123 9.035 54.811", "As 3.440 2.481 54.811", "As 5.758 5.758 54.811"]}, "notes_on_the_results": {"warnings": ["The lowest site is interstitial or distorted, so its shift may be mostly its own dipole's, which a like site that points the other way would reverse.", "Inside Ge, r²SCAN puts S 0.12 eV lower as an interstitial, so the main value from there isn't counted from its lowest site."]}, "run_times": ["r²SCAN relaxation in our DFT code, 29 runs (168 to 169 atoms): 237 to 1,155 s each on 16 vCPUs (AMD EPYC).", "search of the dopant's sites with the learned potential PET-MAD (168 atoms): 483 s on 16 vCPUs (AMD EPYC).", "r²SCAN single point in our DFT code, 16 runs (2 to 168 atoms): 6 to 730 s each on 16 vCPUs (AMD EPYC, Intel Xeon).", "r²SCAN single point in our DFT code, 10 runs (168 to 169 atoms): 481 to 808 s each on 32 vCPUs (AMD EPYC).", "HSE06 single point in our DFT code, 4 runs (168 atoms): 217 to 298 s each on 60 vCPUs (AMD EPYC, Intel Xeon).", "HSE06 single point in our DFT code, 4 runs (168 atoms): 189 to 250 s each on 32 vCPUs (AMD EPYC).", "r²SCAN band edges of a bulk crystal in our DFT code, 4 runs (2 atoms): 4 to 11 s each on 16 vCPUs (AMD EPYC).", "HSE06 band edges of a bulk crystal in our DFT code, 2 runs (2 atoms): 6 to 10 s each on 16 vCPUs (AMD EPYC)."]}